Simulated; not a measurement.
{"formula": "BaCO3", "space_group": "R3m", "property": "Bader charges", "method": {"name": "r²SCAN, with Bader's analysis of the density", "program": "our DFT code", "known_error": "In our tests on over 100 crystals, our DFT code's and VASP's mean charges of an element differed by 0.01 e in the median, and by about 0.3 e at most, in perchlorates, where our DFT code's match a calculation with all the electrons."}, "notes": ["A Bader charge is not an oxidation state: in a salt it's usually smaller, and in an alloy it also counts how the atoms share the space.", "Our own script averages the atoms' charges, and gives any maximum of the density on a bond between two like atoms of a non-metal or metalloid to those atoms.", "The remaining notes are on the crystal's structure and ground state.", "A real form can lie above another if it is made at high pressure or temperature. DFT can also misrank two forms, as r²SCAN puts rutile above anatase, and hcp Co above bcc.", "The gap in r²SCAN is typically 20 to 30% too narrow, by our tests."], "structure": {"cell": {"a": 5.359, "c": 9.034}, "sites": [["Ba", "3a", 0, 0, 0], ["C", "3a", 0, 0, 0.4413], ["O", "9b", 0.1388, 0.8612, 0.4384]], "relaxed_in": "r²SCAN", "starting_structure": "a calculated one from the Materials Project"}, "values": {"mean_charges_e": {"Ba": 1.68, "C": 2.33, "O": -1.34}, "mean_basin_volumes_Å3": {"Ba": 24.4, "C": 3.5, "O": 15.7}}, "ground_state": {"method": "r²SCAN", "program": "our DFT code", "energy_above_hull_meV_per_atom": 21, "magnetic_order": "none"}, "notes_on_the_results": {"notes": ["The remaining notes are on the crystal's structure and ground state.", "The crystal lies 21 meV per atom above another structure of this formula, a measured one (COD 9013804) in space group Pnma."]}, "run_times": {"this_property": ["Our DFT code, r²SCAN single point with Bader charges (5 atoms, 484 k-points): 6 s on 4 vCPUs (AMD EPYC)."]}}